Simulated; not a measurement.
{"formula": "Ba2Ga5Ge", "space_group": "Cmcm", "property": "optical response and colour of a metal", "method": {"name": "r²SCAN", "program": "dft", "known_error": "In our tests on 21 metals, its reflectance near 633 nm missed the measured one by 4 percentage points in the median, but by 19 to 28 in copper, TiN and AuAl₂, and in an earlier test by 38 in VN."}, "notes": ["The spectrum is that of independent particles, without local fields or spin–orbit coupling. The free electrons' damping isn't calculated, but taken as 0.1 eV. The transitions between bands are smeared by 0.1 eV, and their lifetimes, which would smooth peaks and dips, are left out.", "A reflectance is a flat surface's at normal incidence, and the colour is that of its mirror reflection in daylight. They and ε are means over polarisations. The film is free-standing and has that mean ε, and the sunlight is AM1.5G. The sphere is far smaller than the wavelength, and a value for a range is a mean over photon energy.", "The lowest plasmon is taken as the first energy at which ε₁ rises through zero with an ε₂ under 2, or under 5 if that zero is sharp. The strongest peak of energy loss can lie far higher. Over 8 eV ε₁ often grazes zero, so the plasmon can be many eV wide, and another zero could have counted. Its energy hasn't been tested against measurement."], "values": {"unscreened_plasma_energy_of_free_electrons_eV": 2.5, "least_unscreened_plasma_energy_over_polarisations_eV": 2.15, "polarisation_of_plasmon_and_onset": "along a", "lowest_plasmon_eV": 11.72, "interband_onset_eV": null, "reflectance_percent": {"450 nm": 55, "550 nm": 52, "633 nm": 53, "650 nm": 53}, "permittivity_at_633_nm": {"ε1": 3.0, "ε2": 23}, "interband_ε2": {"0.5 eV": 38, "0.75 eV": 24, "1 eV": 23, "1.25 eV": 28, "1.5 eV": 28, "2 eV": 22, "3 eV": 17, "5 eV": 5.6}, "colour_CIELAB": {"L*": 78, "a*": 1, "b*": -2, "C*": 2}, "sunlight_absorbed_by_an_opaque_piece_percent": 45, "daylight_through_a_10_nm_film_percent": 21, "width_of_hyperbolic_range_eV": 0.0, "absorption_of_a_small_sphere_in_water_um2_per_um3": {"400 to 700 nm": 13, "700 to 1350 nm": 4.5}, "mean_interband_ε2_from_800_to_2500_nm": 27}, "structure": {"cell": {"a": 4.583, "b": 19.388, "c": 9.014}, "sites": [["Ba", "4a", 0, 0, 0], ["Ba", "4c", 0, 0.2095, 0.25], ["Ga", "4c", 0, 0.4305, 0.25], ["Ga", "8f", 0, 0.1683, 0.6135], ["Ga", "8f", 0, 0.3629, 0.5039], ["Ge", "4c", 0, 0.569, 0.25]], "relaxed_in": "r²SCAN", "starting_structure": "a calculated one from the Alexandria database"}, "ground_state": {"method": "r²SCAN", "program": "dft", "energy_above_hull_meV_per_atom": 67, "magnetic_order": "none"}, "notes_on_the_results": {"notes": ["The free electrons' plasma energy is 2.50 eV (3.1 along a, 2.2 along b and 2.2 along c). The plasmon is given for light polarised along a, where the crystal conducts best. That polarisation's ε₁ first rises through zero at 0.86 eV, but with an ε₂ of 18 that is too damped to count as a plasmon. The lowest zero that is sharp, or has little loss, is the plasmon at 11.72 eV.", "Up to 8 eV, the mean ε₂ of the transitions between bands has a local peak of 29 at 1.4 eV. For light polarised along a, the ε₂ of the transitions between bands is already over 1 at 0.3 eV, the lowest energy that is looked at, so no onset is given. A clear window, in which it stays under 1 just above the plasmon, is looked for only where the plasmon lies under 5 eV.", "At 633 nm, by axis, ε is 2.9 + 21i along a, 4.9 + 18i along b and 1.1 + 29i along c. Depending on the polarisation, it reflects 52% along a, 48% along b and 59% along c, a contrast of 10 points by the unrounded values.", "The absorption of a small sphere of it in water has no strong, clear peak between 0.5 and 5 eV, but rises to 87 μm² per μm³ by 5 eV. The sphere's plasmon needs ε₁ near −3.5 and a small ε₂.", "From 0.3 eV, the lowest energy that is looked at, to 0.85 eV, ε₁ is negative for one polarisation and positive for another, and that is the widest of several such stretches. But to count as hyperbolic it has to be larger in size than ε₂ in both, and no such range is 0.05 eV wide. Within that stretch it comes nearest at 0.72 eV, where ε is −11 + 27i along a, 10 + 26i along b and 16 + 28i along c."]}, "run_times": {"this_property": ["r²SCAN single point with independent-particle optics (16 atoms, 160 k-points, 80-point k-mesh for the optics, 231 bands, k·p interpolation between the k-points): 66 s on 16 vCPUs (Intel Xeon)."]}}